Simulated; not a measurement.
{"material": "VB on SiGe(001)", "family": "metallic compounds on silicon and germanium", "design": {"semiconductor": "SiGe", "face": "(001)", "contact": "VB"}, "name": "VB on SiGe(001)", "semiconductor": "SiGe", "semiconductor_face": "(001)", "contact": "VB", "contact_structure": "relaxed from COD 2107291", "contact_space_group": "Cmcm", "spin": "none, so any magnetic order is left out", "terminating_element": null, "segregated_element": null, "method": "Periodic cells of alternating semiconductor and contact, each with two interfaces and its own orientation of the contact, which takes the strain. The learned potential PET-MAD chose each cell's endings and arrangement. Our DFT code then relaxed all but the semiconductor's middle in r²SCAN (PAW, 480 eV). A barrier joins r²SCAN's Fermi level to the bulk's HSE06 band edges through the electrostatic potential in that middle, with spin–orbit coupling in the valence edge. It and the interface energy are means of the cell's two interfaces. The interface energy is against the bulk semiconductor and the strained contact, whose strain energy is the learned potential's, at the chemical potentials given, which are in the middle of any range that is left free, and against the pure element for any added atoms. That with no reservoir has each cell at the potentials that favour it least, of those that the two crystals allow. A relaxation has settled once its forces are under 0.12 eV/Å and the next step promises under 0.03 eV, or once they are under 0.35 eV/Å and two steps have gained under 0.03 eV.", "check_against_measurements": {"summary": "This method failed its comparison with measurements on such contacts. Against published barriers of 12 compound contacts on Si and Ge, half of them sputtered nitrides and most with one reading, it was 0.30 eV off (root mean square). The difference between two contacts was 0.36 eV off, which is worse than the 0.26 eV of predicting none, and had the right sign in only 7 of 18 pairs that differ by 0.2 eV or more. Three of the nitrides, including the worst miss, had an amorphous layer at the interface, which the calculation lacks, but it fails without them too. SiGe and interface energies are unchecked. So these values are this method's, and aren't known to be a real contact's.", "properties": {}}, "notes": ["every interface is clean and at 0 K; the search lets the outer 3 to 4 Å of each crystal mix, which for a reactive metal can take up most or all of the contact, as that may be only 11 Å thick", "the search is short and can miss the lowest arrangement, and the barriers have no image lowering or band bending", "the k-mesh is shifted to leave out the zone's centre, so states at a band's very edge aren't sampled; a negative barrier means that the Fermi level lies in the band, and its size is rough", "VASP supplied the band edges' small steps from the k-mesh to the true extrema, and the spin–orbit shift", "SiGe is an ordered crystal, which stands for the alloy with equal parts"], "electron_barrier_eV": 0.6, "hole_barrier_eV": 0.44, "hse06_band_gap_eV": 1.03, "interface_energy_J_per_m2": 2.12, "interface_energy_with_no_reservoir_J_per_m2": 2.58, "values_are": "means over the cells", "cells_without_a_result": 0, "barrier_standard_error_eV": 0.07, "barrier_standard_error_is": "from the 0.14 eV by which such a contact's cells usually scatter", "chemical_potentials_against_the_elements_eV": {"Si": 0.01, "Ge": 0.01, "V": -0.92, "B": -0.92}, "cells": [{"contact_face": "(001)", "contact_strains_percent": [3.5, -2.0], "area_angstrom2": 61.5, "formula": "B44Ge37Si40V46", "electron_barrier_eV": 0.66, "hole_barrier_eV": 0.38, "interface_energy_J_per_m2": 1.93, "k_mesh": [4, 4, 1], "largest_force_eV_per_angstrom": 0.107, "relaxation_settled": true, "thickest_mixed_layer_angstrom": 1.1, "contact_atoms": 90, "contact_atoms_over_3.6_angstrom_from_the_semiconductors": 49, "structure_from_the_learned_potential": {"lattice_angstrom": [[-7.841, 0.0, 0.0], [-3.921, -7.841, 0.0], [4.237, 1.53, 39.297]], "species": ["B", "V", "V", "B", "V", "V", "B", "B", "V", "B", "V", "V", "B", "V", "B", "V", "V", "B", "B", "B", "B", "B", "B", "B", "V", "V", "V", "V", "V", "Si", "Si", "Si", "Si", "V", "Ge", "Ge", "Ge", "Ge", "Si", "Si", "Si", "Si", "Ge", "Ge", "Ge", "Ge", "Si", "Si", "Si", "Si", "Ge", "Ge", "Ge", "Ge", "Si", "Si", "Si", "Si", "Ge", "Ge", "Ge", "Ge", "Si", "Si", "Si", "Si", "Ge", "Ge", "Ge", "Ge", "Si", "Si", "Si", "Si", "Ge", "Ge", "Ge", "Ge", "Si", "Si", "Si", "Si", "Ge", "Ge", "Ge", "Ge", "Si", "Si", "Si", "Si", "Ge", "Ge", "Ge", "Ge", "Si", "Si", "Si", "Si", "Ge", "Ge", "Ge", "Ge", "Ge", "Si", "Si", "Si", "Si", "V", "V", "V", "V", "B", "V", "B", "B", "B", "B", "B", "B", "B", "V", "V", "B", "B", "V", "V", "V", "V", "V", "B", "V", "V", "B", "B", "V", "B", "B", "B", "B", "B", "B", "B", "V", "V", "V", "V", "V", "V", "V", "V", "V", "V", "B", "B", "B", "B", "B", "B", "B", "B", "B", "B", "V", "V", "V", "V", "V"], "cartesian_positions_angstrom": [[-9.415, -7.028, -15.935], [-3.849, -7.019, -15.928], [-7.774, -5.454, -15.924], [-1.577, -0.76, -15.935], [-7.776, -2.325, -15.92], [-3.85, -0.767, -15.919], [-5.49, -5.456, -15.927], [-5.489, -2.33, -15.917], [-3.849, -3.89, -15.891], [-9.421, -3.888, -15.887], [-6.146, -7.032, -14.49], [-6.15, -0.767, -14.476], [-8.385, -7.053, -14.472], [-6.153, -3.891, -14.474], [-0.567, -0.735, -14.465], [-10.059, -5.47, -14.433], [-2.225, -2.294, -14.424], [-8.396, -3.89, -14.42], [-4.483, -5.45, -14.419], [-4.478, -2.333, -14.387], [-9.397, -7.054, -13.104], [-1.564, -0.762, -13.042], [-5.533, -5.488, -13.037], [-5.525, -2.307, -12.991], [-7.738, -2.224, -12.978], [-7.768, -5.539, -12.969], [-3.884, -7.012, -12.959], [-3.883, -0.774, -12.903], [-3.964, -3.914, -12.77], [-9.452, -3.79, -12.526], [-6.217, -3.912, -11.897], [-6.145, -7.126, -11.856], [-6.162, -0.641, -11.805], [-9.906, -5.902, -11.456], [-3.849, -2.077, -10.63], [-4.295, -5.614, -10.631], [-7.847, -2.442, -10.357], [-7.854, -5.065, -10.279], [-5.799, -2.002, -9.107], [-1.994, -1.996, -9.065], [-9.921, -5.878, -9.04], [-5.985, -5.806, -8.974], [-5.872, -0.033, -7.689], [-1.964, -0.013, -7.685], [-2.0, -3.923, -7.62], [-5.83, -3.872, -7.573], [-3.913, -7.846, -6.272], [-7.846, -7.841, -6.263], [-7.845, -3.916, -6.255], [-3.906, -3.916, -6.198], [-3.921, -5.881, -4.852], [-7.841, -5.881, -4.852], [-7.841, -1.96, -4.852], [-3.921, -1.96, -4.852], [-5.881, -1.96, -3.465], [-1.96, -1.96, -3.465], [-5.881, -5.881, -3.465], [-9.802, -5.881, -3.465], [-9.802, -7.841, -2.079], [-5.881, -7.841, -2.079], [-5.881, -3.921, -2.079], [-1.96, -3.921, -2.079], [-3.921, -3.921, -0.693], [-7.841, -3.921, -0.693], [0.0, 0.0, -0.693], [-3.921, 0.0, -0.693], [-3.921, -1.96, 0.693], [-7.841, -1.96, 0.693], [-3.921, -5.881, 0.693], [-7.841, -5.881, 0.693], [-9.802, -5.881, 2.079], [-5.881, -5.881, 2.079], [-5.881, -1.96, 2.079], [-1.96, -1.96, 2.079], [-1.96, -3.921, 3.465], [-5.881, -3.921, 3.465], [-9.802, -7.841, 3.465], [-5.881, -7.841, 3.465], [-7.841, -7.841, 4.852], [-3.921, -7.841, 4.852], [-3.921, -3.921, 4.852], [-7.841, -3.921, 4.852], [-7.849, -5.868, 6.264], [-3.915, -5.876, 6.224], [-3.915, -1.967, 6.224], [-7.848, -1.976, 6.263], [-5.852, -1.994, 7.623], [-5.852, -5.856, 7.623], [-1.992, -1.991, 7.651], [-9.835, -5.856, 7.651], [-5.847, -0.023, 8.967], [-5.845, -7.828, 8.969], [-5.845, -3.927, 9.066], [-2.085, -3.925, 9.11], [-7.802, -7.719, 10.334], [-7.868, -3.929, 10.33], [-7.8, -0.137, 10.337], [-4.018, -3.927, 10.698], [-7.845, -5.796, 11.778], [-7.846, -2.066, 11.78], [-3.927, -1.684, 11.85], [-3.925, -6.171, 11.852], [-5.8, -3.932, 13.273], [-9.719, -5.527, 13.34], [-1.88, -2.342, 13.341], [-5.811, -0.852, 13.348], [-5.811, -7.016, 13.349], [-7.467, -2.34, 14.453], [-7.466, -5.528, 14.454], [-3.544, -7.03, 14.457], [-3.542, -0.838, 14.458], [-9.086, -3.934, 14.51], [-3.538, -3.934, 14.536], [-9.093, -7.108, 14.53], [-1.253, -0.76, 14.529], [-5.19, -5.491, 14.607], [-5.189, -2.376, 14.608], [-8.079, -3.933, 15.958], [-8.084, -0.787, 15.963], [-8.084, -7.078, 15.963], [-9.745, -5.5, 15.982], [-1.904, -2.366, 15.982], [-4.164, -5.499, 15.995], [-4.165, -2.367, 15.996], [-5.83, -7.073, 16.012], [-5.829, -0.794, 16.012], [-5.835, -3.933, 16.017], [-7.457, -2.362, 17.458], [-7.457, -5.502, 17.458], [-9.096, -3.932, 17.456], [-3.534, -7.07, 17.463], [-3.534, -0.793, 17.464], [-1.255, -0.798, 17.464], [-9.096, -7.068, 17.464], [-3.535, -3.932, 17.475], [-5.177, -5.502, 17.482], [-5.177, -2.364, 17.482], [-8.093, -0.797, 18.941], [-8.093, -7.068, 18.94], [-4.172, -5.502, 18.95], [-8.093, -3.931, 18.936], [-4.172, -2.362, 18.951], [-5.819, -0.794, 18.946], [-5.819, -7.07, 18.945], [-9.74, -5.499, 18.938], [-5.82, -3.931, 18.951], [-1.899, -2.364, 18.939], [-3.532, -0.794, 20.423], [-3.532, -7.07, 20.422], [-7.454, -5.497, 20.417], [-3.532, -3.929, 20.424], [-7.452, -2.362, 20.422], [-1.258, -0.798, 20.421], [-9.1, -7.068, 20.418], [-5.18, -5.5, 20.424], [-9.099, -3.929, 20.417], [-5.18, -2.362, 20.429], [-8.093, -0.8, 21.904], [-8.094, -7.066, 21.892], [-4.171, -5.502, 21.895], [-8.092, -3.924, 21.897], [-4.177, -2.361, 21.907], [-5.82, -0.797, 21.903], [-5.82, -7.07, 21.895], [-9.739, -5.497, 21.891], [-5.819, -3.926, 21.904], [-1.899, -2.361, 21.899]]}, "structure_relaxed_in_r2scan": {"lattice_angstrom": [[-7.841, 0.0, 0.0], [-3.921, -7.841, 0.0], [4.253, 1.522, 39.252]], "species": ["B", "V", "V", "B", "V", "V", "B", "B", "V", "B", "V", "V", "B", "V", "B", "V", "V", "B", "B", "B", "B", "B", "B", "B", "V", "V", "V", "V", "V", "Si", "Si", "Si", "Si", "V", "Ge", "Ge", "Ge", "Ge", "Si", "Si", "Si", "Si", "Ge", "Ge", "Ge", "Ge", "Si", "Si", "Si", "Si", "Ge", "Ge", "Ge", "Ge", "Si", "Si", "Si", "Si", "Ge", "Ge", "Ge", "Ge", "Si", "Si", "Si", "Si", "Ge", "Ge", "Ge", "Ge", "Si", "Si", "Si", "Si", "Ge", "Ge", "Ge", "Ge", "Si", "Si", "Si", "Si", "Ge", "Ge", "Ge", "Ge", "Si", "Si", "Si", "Si", "Ge", "Ge", "Ge", "Ge", "Si", "Si", "Si", "Si", "Ge", "Ge", "Ge", "Ge", "Ge", "Si", "Si", "Si", "Si", "V", "V", "V", "V", "B", "V", "B", "B", "B", "B", "B", "B", "B", "V", "V", "B", "B", "V", "V", "V", "V", "V", "B", "V", "V", "B", "B", "V", "B", "B", "B", "B", "B", "B", "B", "V", "V", "V", "V", "V", "V", "V", "V", "V", "V", "B", "B", "B", "B", "B", "B", "B", "B", "B", "B", "V", "V", "V", "V", "V"], "cartesian_positions_angstrom": [[-9.42, -7.02, -15.925], [-3.851, -7.011, -15.914], [-7.772, -5.447, -15.91], [-1.579, -0.761, -15.934], [-7.777, -2.324, -15.904], [-3.854, -0.765, -15.9], [-5.493, -5.448, -15.921], [-5.494, -2.323, -15.91], [-3.85, -3.884, -15.878], [-9.427, -3.888, -15.878], [-6.15, -7.04, -14.499], [-6.162, -0.748, -14.475], [-8.394, -7.037, -14.463], [-6.17, -3.883, -14.472], [-0.571, -0.735, -14.467], [-10.08, -5.462, -14.423], [-2.237, -2.298, -14.415], [-8.414, -3.885, -14.406], [-4.496, -5.441, -14.423], [-4.483, -2.33, -14.386], [-9.415, -7.045, -13.092], [-1.572, -0.764, -13.053], [-5.546, -5.492, -13.04], [-5.533, -2.294, -12.981], [-7.741, -2.227, -12.985], [-7.77, -5.522, -12.968], [-3.894, -7.018, -12.983], [-3.896, -0.759, -12.909], [-3.992, -3.917, -12.79], [-9.472, -3.777, -12.5], [-6.228, -3.9, -11.893], [-6.164, -7.155, -11.865], [-6.188, -0.635, -11.791], [-9.894, -5.911, -11.438], [-3.831, -2.041, -10.662], [-4.313, -5.687, -10.703], [-7.856, -2.429, -10.317], [-7.844, -5.043, -10.3], [-5.778, -1.996, -9.11], [-2.015, -1.989, -9.054], [-9.913, -5.909, -9.02], [-5.97, -5.8, -8.967], [-5.864, -0.044, -7.675], [-1.969, -0.009, -7.679], [-1.996, -3.93, -7.626], [-5.827, -3.864, -7.578], [-3.915, -7.848, -6.27], [-7.842, -7.84, -6.254], [-7.842, -3.916, -6.251], [-3.905, -3.92, -6.193], [-3.921, -5.881, -4.852], [-7.841, -5.881, -4.852], [-7.841, -1.96, -4.852], [-3.921, -1.96, -4.852], [-5.881, -1.96, -3.465], [-1.96, -1.96, -3.465], [-5.881, -5.881, -3.465], [-9.802, -5.881, -3.465], [-9.802, -7.841, -2.079], [-5.881, -7.841, -2.079], [-5.881, -3.921, -2.079], [-1.96, -3.921, -2.079], [-3.921, -3.921, -0.693], [-7.841, -3.921, -0.693], [0.0, 0.0, -0.693], [-3.921, 0.0, -0.693], [-3.921, -1.96, 0.693], [-7.841, -1.96, 0.693], [-3.921, -5.881, 0.693], [-7.841, -5.881, 0.693], [-9.802, -5.881, 2.079], [-5.881, -5.881, 2.079], [-5.881, -1.96, 2.079], [-1.96, -1.96, 2.079], [-1.96, -3.921, 3.465], [-5.881, -3.921, 3.465], [-9.802, -7.841, 3.465], [-5.881, -7.841, 3.465], [-7.841, -7.841, 4.852], [-3.921, -7.841, 4.852], [-3.921, -3.921, 4.852], [-7.841, -3.921, 4.852], [-7.85, -5.868, 6.27], [-3.925, -5.876, 6.221], [-3.925, -1.967, 6.222], [-7.85, -1.975, 6.27], [-5.855, -1.986, 7.634], [-5.854, -5.86, 7.635], [-2.006, -1.991, 7.647], [-9.848, -5.854, 7.647], [-5.888, -0.009, 8.976], [-5.886, -7.838, 8.979], [-5.842, -3.924, 9.081], [-2.098, -3.922, 9.112], [-7.855, -7.706, 10.354], [-7.878, -3.925, 10.346], [-7.853, -0.142, 10.358], [-4.025, -3.921, 10.736], [-7.84, -5.784, 11.808], [-7.841, -2.069, 11.812], [-3.911, -1.655, 11.888], [-3.907, -6.186, 11.887], [-5.789, -3.929, 13.286], [-9.735, -5.484, 13.322], [-1.898, -2.38, 13.32], [-5.83, -0.828, 13.324], [-5.833, -7.032, 13.33], [-7.46, -2.352, 14.464], [-7.457, -5.51, 14.466], [-3.533, -7.022, 14.464], [-3.532, -0.84, 14.469], [-9.069, -3.93, 14.515], [-3.531, -3.932, 14.596], [-9.088, -7.099, 14.514], [-1.246, -0.764, 14.515], [-5.183, -5.487, 14.601], [-5.181, -2.376, 14.599], [-8.067, -3.929, 15.965], [-8.078, -0.781, 15.958], [-8.077, -7.079, 15.959], [-9.739, -5.499, 15.98], [-1.898, -2.371, 15.979], [-4.157, -5.494, 16.003], [-4.158, -2.367, 16.001], [-5.829, -7.072, 16.005], [-5.827, -0.794, 15.998], [-5.836, -3.931, 16.044], [-7.436, -2.359, 17.443], [-7.438, -5.503, 17.444], [-9.08, -3.932, 17.455], [-3.517, -7.069, 17.444], [-3.518, -0.792, 17.444], [-1.243, -0.797, 17.458], [-9.084, -7.071, 17.457], [-3.515, -3.931, 17.476], [-5.163, -5.506, 17.481], [-5.162, -2.36, 17.481], [-8.088, -0.796, 18.928], [-8.088, -7.07, 18.928], [-4.166, -5.502, 18.942], [-8.085, -3.93, 18.928], [-4.166, -2.361, 18.942], [-5.817, -0.796, 18.926], [-5.816, -7.072, 18.93], [-9.735, -5.499, 18.924], [-5.816, -3.933, 18.937], [-1.895, -2.367, 18.923], [-3.515, -0.795, 20.401], [-3.518, -7.07, 20.404], [-7.438, -5.5, 20.397], [-3.516, -3.93, 20.409], [-7.433, -2.364, 20.398], [-1.247, -0.802, 20.401], [-9.09, -7.073, 20.396], [-5.17, -5.502, 20.405], [-9.086, -3.93, 20.398], [-5.168, -2.364, 20.409], [-8.088, -0.804, 21.874], [-8.085, -7.068, 21.862], [-4.165, -5.503, 21.87], [-8.085, -3.92, 21.867], [-4.173, -2.361, 21.882], [-5.816, -0.804, 21.876], [-5.816, -7.074, 21.87], [-9.734, -5.503, 21.867], [-5.813, -3.929, 21.877], [-1.9, -2.367, 21.872]]}}, {"contact_face": "(001)", "contact_strains_percent": [-2.0, -3.0], "area_angstrom2": 92.2, "formula": "B72Ge48Si56V74", "electron_barrier_eV": 0.57, "hole_barrier_eV": 0.46, "interface_energy_J_per_m2": 2.19, "k_mesh": [4, 2, 1], "largest_force_eV_per_angstrom": 0.064, "relaxation_settled": true, "thickest_mixed_layer_angstrom": 0.3, "contact_atoms": 146, "contact_atoms_over_3.6_angstrom_from_the_semiconductors": 82, "structure_from_the_learned_potential": {"lattice_angstrom": [[7.841, 0.0, 0.0], [0.0, 11.762, 0.0], [-1.895, 3.688, 36.832]], "species": ["B", "B", "B", "B", "B", "B", "B", "B", "V", "V", "V", "V", "V", "V", "V", "V", "V", "V", "V", "V", "V", "V", "V", "V", "B", "B", "B", "B", "B", "B", "B", "B", "B", "B", "B", "B", "B", "B", "B", "B", "V", "V", "V", "V", "V", "V", "V", "V", "Si", "Si", "Si", "Si", "Si", "Si", "Si", "V", "Ge", "Ge", "Ge", "Ge", "Ge", "Ge", "Si", "Si", "Si", "Si", "Si", "Si", "Ge", "Ge", "Ge", "Ge", "Ge", "Ge", "Si", "Si", "Si", "Si", "Si", "Si", "Ge", "Ge", "Ge", "Ge", "Ge", "Ge", "Si", "Si", "Si", "Si", "Si", "Si", "Ge", "Ge", "Ge", "Ge", "Ge", "Ge", "Si", "Si", "Si", "Si", "Si", "Si", "Ge", "Ge", "Ge", "Ge", "Ge", "Ge", "Si", "Si", "Si", "Si", "Si", "Si", "Ge", "Ge", "Ge", "Ge", "Ge", "Ge", "Si", "Si", "Si", "Si", "Si", "Si", "Ge", "Ge", "Ge", "Ge", "Ge", "Ge", "Si", "Si", "Si", "Si", "Si", "Si", "Ge", "Ge", "Ge", "Ge", "Ge", "Ge", "V", "Si", "Si", "Si", "Si", "Si", "Si", "Si", "V", "V", "V", "V", "V", "V", "V", "V", "B", "B", "B", "B", "B", "B", "B", "B", "B", "B", "B", "B", "B", "V", "B", "B", "V", "V", "B", "V", "V", "V", "V", "V", "V", "V", "B", "V", "V", "B", "V", "B", "V", "V", "V", "B", "B", "B", "B", "B", "B", "B", "B", "B", "B", "B", "B", "B", "V", "V", "V", "V", "V", "V", "V", "V", "V", "V", "V", "V", "V", "V", "V", "V", "B", "B", "B", "B", "B", "B", "B", "B", "B", "B", "B", "B", "B", "B", "B", "B", "V", "V", "V", "V", "V", "V", "V", "V"], "cartesian_positions_angstrom": [[6.565, 10.026, -16.134], [6.57, 7.084, -16.129], [6.569, 1.207, -16.125], [2.649, 8.556, -16.123], [6.573, 4.146, -16.123], [2.647, 11.497, -16.118], [2.649, 5.617, -16.118], [2.648, 2.677, -16.113], [4.297, 10.027, -16.114], [0.378, 8.557, -16.116], [0.377, 11.498, -16.113], [4.296, 1.209, -16.108], [0.382, 5.617, -16.112], [4.298, 7.085, -16.109], [0.381, 2.675, -16.11], [4.3, 4.15, -16.103], [5.887, 8.548, -14.66], [5.886, 11.503, -14.657], [5.898, 2.678, -14.649], [5.898, 5.617, -14.651], [1.969, 10.025, -14.642], [1.973, 7.096, -14.638], [1.978, 4.147, -14.636], [1.978, 1.2, -14.632], [7.554, 10.027, -14.628], [7.572, 7.088, -14.622], [7.582, 4.146, -14.617], [3.649, 8.554, -14.61], [7.568, 1.201, -14.611], [3.647, 11.496, -14.606], [3.646, 2.687, -14.599], [3.645, 5.624, -14.599], [6.523, 10.018, -13.246], [6.592, 4.142, -13.212], [6.586, 7.102, -13.202], [2.655, 8.596, -13.194], [2.617, 5.644, -13.194], [6.572, 1.201, -13.186], [2.652, 11.44, -13.179], [2.652, 2.672, -13.156], [0.341, 8.593, -13.073], [4.267, 10.025, -13.062], [4.276, 1.237, -13.059], [0.346, 11.449, -13.051], [0.362, 2.646, -13.034], [0.374, 5.631, -13.03], [4.269, 7.06, -13.005], [4.273, 4.194, -12.996], [5.925, 11.498, -11.986], [6.016, 5.626, -12.003], [5.922, 2.69, -11.976], [5.913, 8.536, -11.96], [2.026, 4.143, -11.946], [2.0, 1.118, -11.948], [1.985, 7.206, -11.911], [2.009, 9.958, -11.672], [7.659, 9.978, -10.65], [3.854, 5.765, -10.58], [4.06, 10.432, -10.334], [0.006, 2.752, -10.306], [3.977, 1.19, -10.304], [7.823, 5.28, -10.265], [1.952, 9.804, -9.148], [5.79, 5.853, -9.048], [1.989, 1.952, -9.063], [5.904, 1.984, -9.013], [1.962, 5.844, -9.026], [5.923, 9.867, -8.981], [1.956, 7.856, -7.703], [5.88, 7.84, -7.675], [1.913, 11.738, -7.677], [5.803, 3.927, -7.608], [2.01, 3.896, -7.608], [5.964, 0.042, -7.573], [3.913, 0.004, -6.279], [3.908, 3.919, -6.19], [3.911, 7.85, -6.27], [0.04, 0.002, -6.2], [-0.012, 3.917, -6.269], [0.005, 7.84, -6.269], [3.921, 1.96, -4.852], [3.921, 5.881, -4.852], [3.921, 9.802, -4.852], [0.0, 1.96, -4.852], [0.0, 5.881, -4.852], [0.0, 9.802, -4.852], [5.881, 9.802, -3.465], [5.881, 1.96, -3.465], [5.881, 5.881, -3.465], [1.96, 9.802, -3.465], [1.96, 1.96, -3.465], [1.96, 5.881, -3.465], [5.881, 0.0, -2.079], [5.881, 3.921, -2.079], [5.881, 7.841, -2.079], [1.96, 0.0, -2.079], [1.96, 3.921, -2.079], [1.96, 7.841, -2.079], [0.0, 7.841, -0.693], [0.0, 0.0, -0.693], [0.0, 3.921, -0.693], [3.921, 7.841, -0.693], [3.921, 0.0, -0.693], [3.921, 3.921, -0.693], [0.0, 9.802, 0.693], [0.0, 1.96, 0.693], [0.0, 5.881, 0.693], [3.921, 9.802, 0.693], [3.921, 1.96, 0.693], [3.921, 5.881, 0.693], [1.96, 5.881, 2.079], [1.96, 9.802, 2.079], [1.96, 1.96, 2.079], [5.881, 5.881, 2.079], [5.881, 9.802, 2.079], [5.881, 1.96, 2.079], [1.96, 7.841, 3.465], [1.96, 0.0, 3.465], [1.96, 3.921, 3.465], [5.881, 7.841, 3.465], [5.881, 0.0, 3.465], [5.881, 3.921, 3.465], [3.921, 3.921, 4.852], [3.921, 7.841, 4.852], [3.921, 0.0, 4.852], [7.841, 3.921, 4.852], [7.841, 7.841, 4.852], [7.841, 0.0, 4.852], [3.952, 5.888, 6.207], [4.003, 9.788, 6.221], [3.825, 1.961, 6.283], [7.763, 5.884, 6.249], [7.865, 9.796, 6.25], [7.891, 1.965, 6.258], [5.872, 1.96, 7.513], [1.957, 5.942, 7.495], [2.042, 9.712, 7.554], [5.924, 9.817, 7.693], [5.816, 5.872, 7.748], [1.904, 1.982, 7.872], [5.909, 0.107, 8.98], [2.082, 7.79, 8.971], [1.983, 11.548, 9.034], [5.903, 3.805, 9.005], [1.976, 4.192, 9.053], [5.816, 7.89, 9.175], [4.012, 6.396, 10.274], [4.059, 0.453, 10.528], [0.128, 10.82, 10.528], [0.179, 7.831, 10.52], [4.049, 9.226, 10.551], [0.12, 4.845, 10.542], [4.049, 3.489, 10.544], [0.138, 1.952, 10.565], [6.29, 6.393, 11.664], [2.402, 10.79, 11.661], [6.31, 0.466, 11.667], [6.32, 9.281, 11.702], [2.401, 7.8, 11.684], [2.393, 1.959, 11.721], [6.315, 3.429, 11.676], [2.386, 4.88, 11.694], [4.698, 1.955, 11.761], [0.778, 9.322, 11.769], [0.757, 6.338, 11.786], [4.689, 10.738, 11.794], [4.668, 4.97, 11.781], [4.647, 7.778, 11.833], [0.755, 0.5, 11.833], [0.748, 3.402, 11.84], [5.672, 4.903, 13.21], [1.761, 9.299, 13.216], [5.67, 7.824, 13.23], [5.677, 1.95, 13.219], [5.677, 10.768, 13.224], [4.005, 3.423, 13.23], [1.746, 6.358, 13.228], [1.756, 0.483, 13.236], [0.081, 7.833, 13.235], [4.004, 0.484, 13.242], [1.751, 3.421, 13.243], [4.003, 9.296, 13.256], [0.085, 10.764, 13.252], [0.075, 4.894, 13.263], [3.99, 6.356, 13.269], [0.075, 1.949, 13.274], [6.324, 9.3, 14.727], [2.407, 10.771, 14.726], [4.675, 1.951, 14.726], [6.324, 6.361, 14.728], [6.323, 3.424, 14.726], [0.756, 9.298, 14.731], [6.326, 0.48, 14.727], [4.675, 10.773, 14.734], [2.405, 7.832, 14.73], [2.404, 4.892, 14.732], [2.405, 1.951, 14.736], [0.751, 6.365, 14.737], [4.675, 4.888, 14.735], [4.675, 7.83, 14.746], [0.756, 0.476, 14.745], [0.753, 3.423, 14.749], [5.667, 1.952, 16.223], [1.746, 0.479, 16.231], [5.666, 4.891, 16.227], [1.745, 3.423, 16.234], [5.667, 7.831, 16.231], [1.745, 6.363, 16.23], [5.667, 10.772, 16.225], [1.746, 9.301, 16.226], [0.09, 1.951, 16.234], [4.011, 0.482, 16.224], [0.089, 4.894, 16.233], [4.01, 3.421, 16.224], [0.089, 7.833, 16.227], [4.01, 6.361, 16.234], [0.09, 10.77, 16.228], [4.012, 9.303, 16.23], [2.406, 1.952, 17.724], [6.327, 0.481, 17.72], [2.406, 4.894, 17.727], [6.326, 3.423, 17.721], [2.407, 7.833, 17.726], [6.328, 6.362, 17.724], [2.407, 10.772, 17.724], [6.328, 9.303, 17.723], [4.671, 1.951, 17.719], [0.751, 0.479, 17.726], [4.671, 4.891, 17.723], [0.75, 3.423, 17.728], [4.672, 7.832, 17.725], [0.75, 6.364, 17.727], [4.672, 10.772, 17.721], [0.751, 9.301, 17.724], [5.665, 1.952, 19.212], [1.746, 0.48, 19.219], [5.666, 4.893, 19.218], [1.745, 3.424, 19.222], [5.669, 7.833, 19.219], [1.746, 6.365, 19.224], [5.668, 10.773, 19.216], [1.746, 9.303, 19.221], [0.089, 1.952, 19.217], [4.01, 0.48, 19.212], [0.09, 4.894, 19.221], [4.009, 3.424, 19.214], [0.091, 7.833, 19.22], [4.011, 6.364, 19.218], [0.09, 10.773, 19.217], [4.011, 9.302, 19.216]]}, "structure_relaxed_in_r2scan": {"lattice_angstrom": [[7.841, 0.0, 0.0], [0.0, 11.762, 0.0], [-1.883, 3.715, 36.867]], "species": ["B", "B", "B", "B", "B", "B", "B", "B", "V", "V", "V", "V", "V", "V", "V", "V", "V", "V", "V", "V", "V", "V", "V", "V", "B", "B", "B", "B", "B", "B", "B", "B", "B", "B", "B", "B", "B", "B", "B", "B", "V", "V", "V", "V", "V", "V", "V", "V", "Si", "Si", "Si", "Si", "Si", "Si", "Si", "V", "Ge", "Ge", "Ge", "Ge", "Ge", "Ge", "Si", "Si", "Si", "Si", "Si", "Si", "Ge", "Ge", "Ge", "Ge", "Ge", "Ge", "Si", "Si", "Si", "Si", "Si", "Si", "Ge", "Ge", "Ge", "Ge", "Ge", "Ge", "Si", "Si", "Si", "Si", "Si", "Si", "Ge", "Ge", "Ge", "Ge", "Ge", "Ge", "Si", "Si", "Si", "Si", "Si", "Si", "Ge", "Ge", "Ge", "Ge", "Ge", "Ge", "Si", "Si", "Si", "Si", "Si", "Si", "Ge", "Ge", "Ge", "Ge", "Ge", "Ge", "Si", "Si", "Si", "Si", "Si", "Si", "Ge", "Ge", "Ge", "Ge", "Ge", "Ge", "Si", "Si", "Si", "Si", "Si", "Si", "Ge", "Ge", "Ge", "Ge", "Ge", "Ge", "V", "Si", "Si", "Si", "Si", "Si", "Si", "Si", "V", "V", "V", "V", "V", "V", "V", "V", "B", "B", "B", "B", "B", "B", "B", "B", "B", "B", "B", "B", "B", "V", "B", "B", "V", "V", "B", "V", "V", "V", "V", "V", "V", "V", "B", "V", "V", "B", "V", "B", "V", "V", "V", "B", "B", "B", "B", "B", "B", "B", "B", "B", "B", "B", "B", "B", "V", "V", "V", "V", "V", "V", "V", "V", "V", "V", "V", "V", "V", "V", "V", "V", "B", "B", "B", "B", "B", "B", "B", "B", "B", "B", "B", "B", "B", "B", "B", "B", "V", "V", "V", "V", "V", "V", "V", "V"], "cartesian_positions_angstrom": [[6.564, 10.019, -16.176], [6.57, 7.077, -16.166], [6.571, 1.2, -16.162], [2.646, 8.55, -16.16], [6.574, 4.139, -16.164], [2.644, 11.485, -16.156], [2.648, 5.612, -16.154], [2.647, 2.666, -16.147], [4.298, 10.016, -16.137], [0.38, 8.55, -16.142], [0.381, 11.49, -16.136], [4.299, 1.2, -16.127], [0.384, 5.609, -16.132], [4.301, 7.074, -16.126], [0.385, 2.665, -16.129], [4.302, 4.141, -16.112], [5.883, 8.541, -14.687], [5.88, 11.492, -14.686], [5.886, 2.668, -14.685], [5.883, 5.611, -14.685], [1.953, 10.015, -14.677], [1.963, 7.09, -14.664], [1.972, 4.14, -14.66], [1.967, 1.186, -14.66], [7.548, 10.017, -14.673], [7.568, 7.075, -14.648], [7.58, 4.138, -14.65], [3.646, 8.543, -14.634], [7.566, 1.193, -14.642], [3.64, 11.488, -14.635], [3.642, 2.675, -14.622], [3.636, 5.616, -14.633], [6.524, 10.014, -13.279], [6.593, 4.126, -13.255], [6.581, 7.085, -13.225], [2.632, 8.588, -13.232], [2.62, 5.641, -13.215], [6.572, 1.196, -13.217], [2.631, 11.424, -13.214], [2.65, 2.656, -13.181], [0.334, 8.59, -13.102], [4.262, 10.016, -13.074], [4.268, 1.221, -13.078], [0.338, 11.433, -13.07], [0.351, 2.633, -13.049], [0.361, 5.626, -13.041], [4.266, 7.053, -13.023], [4.271, 4.175, -13.022], [5.911, 11.495, -12.02], [6.003, 5.587, -12.033], [5.916, 2.69, -12.001], [5.9, 8.523, -11.997], [2.012, 4.136, -11.973], [1.993, 1.09, -11.975], [1.97, 7.213, -11.934], [2.017, 9.948, -11.704], [7.664, 9.95, -10.734], [3.89, 5.818, -10.632], [4.068, 10.435, -10.349], [-0.006, 2.741, -10.314], [3.964, 1.199, -10.317], [7.775, 5.26, -10.246], [1.955, 9.807, -9.129], [5.773, 5.86, -8.99], [1.974, 1.97, -9.043], [5.892, 1.974, -8.996], [1.954, 5.848, -9.041], [5.946, 9.868, -8.986], [1.958, 7.86, -7.706], [5.882, 7.857, -7.656], [1.916, 11.742, -7.674], [5.813, 3.916, -7.588], [2.018, 3.911, -7.606], [5.96, 0.036, -7.569], [3.914, 0.004, -6.275], [3.912, 3.919, -6.178], [3.909, 7.85, -6.267], [0.038, -0.001, -6.192], [-0.004, 3.919, -6.262], [0.008, 7.839, -6.263], [3.921, 1.96, -4.852], [3.921, 5.881, -4.852], [3.921, 9.802, -4.852], [0.0, 1.96, -4.852], [0.0, 5.881, -4.852], [0.0, 9.802, -4.852], [5.881, 9.802, -3.465], [5.881, 1.96, -3.465], [5.881, 5.881, -3.465], [1.96, 9.802, -3.465], [1.96, 1.96, -3.465], [1.96, 5.881, -3.465], [5.881, 0.0, -2.079], [5.881, 3.921, -2.079], [5.881, 7.841, -2.079], [1.96, 0.0, -2.079], [1.96, 3.921, -2.079], [1.96, 7.841, -2.079], [0.0, 7.841, -0.693], [0.0, 0.0, -0.693], [0.0, 3.921, -0.693], [3.921, 7.841, -0.693], [3.921, 0.0, -0.693], [3.921, 3.921, -0.693], [0.0, 9.802, 0.693], [0.0, 1.96, 0.693], [0.0, 5.881, 0.693], [3.921, 9.802, 0.693], [3.921, 1.96, 0.693], [3.921, 5.881, 0.693], [1.96, 5.881, 2.079], [1.96, 9.802, 2.079], [1.96, 1.96, 2.079], [5.881, 5.881, 2.079], [5.881, 9.802, 2.079], [5.881, 1.96, 2.079], [1.96, 7.841, 3.465], [1.96, 0.0, 3.465], [1.96, 3.921, 3.465], [5.881, 7.841, 3.465], [5.881, 0.0, 3.465], [5.881, 3.921, 3.465], [3.921, 3.921, 4.852], [3.921, 7.841, 4.852], [3.921, 0.0, 4.852], [7.841, 3.921, 4.852], [7.841, 7.841, 4.852], [7.841, 0.0, 4.852], [3.918, 5.88, 6.198], [3.99, 9.784, 6.233], [3.803, 1.959, 6.288], [7.749, 5.883, 6.232], [7.844, 9.79, 6.246], [7.897, 1.965, 6.271], [5.861, 1.924, 7.513], [1.924, 5.949, 7.499], [2.011, 9.697, 7.553], [5.912, 9.795, 7.718], [5.787, 5.808, 7.707], [1.881, 1.969, 7.927], [5.917, 0.097, 9.024], [2.104, 7.784, 9.001], [1.998, 11.504, 9.06], [5.9, 3.761, 9.017], [2.008, 4.225, 9.079], [5.771, 7.829, 9.17], [4.019, 6.393, 10.274], [4.026, 0.524, 10.508], [0.099, 10.809, 10.502], [0.165, 7.873, 10.504], [4.076, 9.261, 10.572], [0.101, 4.899, 10.524], [4.02, 3.48, 10.521], [0.144, 1.975, 10.562], [6.277, 6.428, 11.67], [2.405, 10.811, 11.652], [6.315, 0.503, 11.671], [6.315, 9.329, 11.766], [2.408, 7.824, 11.683], [2.393, 1.988, 11.781], [6.32, 3.455, 11.677], [2.385, 4.915, 11.691], [4.71, 1.979, 11.78], [0.785, 9.347, 11.771], [0.757, 6.372, 11.78], [4.685, 10.785, 11.797], [4.664, 4.977, 11.786], [4.65, 7.811, 11.839], [0.762, 0.523, 11.819], [0.745, 3.427, 11.829], [5.677, 4.928, 13.215], [1.768, 9.325, 13.224], [5.672, 7.852, 13.249], [5.687, 1.978, 13.235], [5.674, 10.802, 13.241], [4.012, 3.448, 13.237], [1.748, 6.383, 13.229], [1.761, 0.505, 13.247], [0.082, 7.858, 13.229], [4.011, 0.514, 13.256], [1.754, 3.449, 13.251], [4.004, 9.326, 13.273], [0.083, 10.787, 13.245], [0.074, 4.917, 13.26], [3.984, 6.38, 13.262], [0.074, 1.975, 13.285], [6.337, 9.325, 14.733], [2.42, 10.796, 14.718], [4.685, 1.978, 14.746], [6.334, 6.383, 14.722], [6.338, 3.45, 14.724], [0.766, 9.324, 14.739], [6.341, 0.505, 14.726], [4.683, 10.801, 14.75], [2.417, 7.853, 14.725], [2.416, 4.92, 14.724], [2.419, 1.977, 14.74], [0.758, 6.388, 14.746], [4.681, 4.914, 14.743], [4.683, 7.85, 14.755], [0.767, 0.499, 14.752], [0.763, 3.449, 14.756], [5.675, 1.976, 16.233], [1.754, 0.501, 16.238], [5.671, 4.916, 16.233], [1.753, 3.447, 16.24], [5.674, 7.852, 16.238], [1.751, 6.385, 16.236], [5.673, 10.795, 16.236], [1.754, 9.323, 16.233], [0.096, 1.974, 16.232], [4.015, 0.504, 16.232], [0.093, 4.915, 16.234], [4.013, 3.446, 16.23], [0.093, 7.854, 16.231], [4.013, 6.382, 16.235], [0.095, 10.792, 16.229], [4.016, 9.324, 16.233], [2.42, 1.973, 17.731], [6.342, 0.503, 17.725], [2.421, 4.914, 17.73], [6.342, 3.446, 17.726], [2.422, 7.853, 17.732], [6.341, 6.382, 17.729], [2.422, 10.793, 17.727], [6.342, 9.323, 17.73], [4.682, 1.975, 17.724], [0.762, 0.501, 17.728], [4.681, 4.913, 17.728], [0.76, 3.444, 17.731], [4.682, 7.853, 17.729], [0.76, 6.384, 17.731], [4.681, 10.794, 17.727], [0.762, 9.323, 17.728], [5.673, 1.974, 19.214], [1.754, 0.499, 19.224], [5.674, 4.913, 19.223], [1.752, 3.444, 19.226], [5.675, 7.852, 19.223], [1.753, 6.385, 19.231], [5.675, 10.793, 19.22], [1.752, 9.322, 19.226], [0.092, 1.972, 19.217], [4.013, 0.5, 19.216], [0.094, 4.915, 19.227], [4.012, 3.444, 19.22], [0.097, 7.852, 19.23], [4.015, 6.382, 19.222], [0.094, 10.791, 19.222], [4.016, 9.324, 19.22]]}}, {"contact_face": "(110)", "contact_strains_percent": [2.4, -1.2], "area_angstrom2": 76.9, "formula": "B48Ge40Si38V61", "electron_barrier_eV": 0.59, "hole_barrier_eV": 0.45, "interface_energy_J_per_m2": 2.32, "rough_electron_barriers_at_the_semiconductors_upper_and_lower_faces_from_the_field_in_its_middle_eV": [0.44, 0.74], "depth_of_the_deepest_atom_whose_bonding_differs_from_the_bulks_angstrom": 4.2, "k_mesh": [4, 4, 1], "largest_force_eV_per_angstrom": 0.102, "relaxation_settled": true, "thickest_mixed_layer_angstrom": 0.8, "contact_atoms": 109, "contact_atoms_over_3.6_angstrom_from_the_semiconductors": 69, "structure_from_the_learned_potential": {"lattice_angstrom": [[3.921, 7.841, 0.0], [-7.841, 3.921, 0.0], [1.487, 0.671, 34.38]], "species": ["V", "V", "V", "V", "V", "V", "B", "B", "B", "B", "B", "B", "B", "B", "B", "B", "B", "B", "V", "V", "V", "V", "V", "V", "V", "V", "V", "V", "V", "V", "Si", "Ge", "Si", "Ge", "Ge", "Ge", "Si", "Si", "Ge", "Ge", "Ge", "Ge", "Ge", "Si", "Si", "Si", "Si", "Si", "Ge", "Ge", "Ge", "Ge", "Ge", "Si", "Si", "Si", "Si", "Si", "Ge", "Ge", "Ge", "Ge", "Ge", "Si", "Si", "Si", "Si", "Si", "Ge", "Ge", "Ge", "Ge", "Ge", "Si", "Si", "Si", "Si", "Si", "Ge", "Ge", "Ge", "Ge", "Ge", "Si", "Si", "Si", "Si", "Si", "Ge", "Ge", "Ge", "Ge", "Ge", "Si", "Si", "Si", "Si", "Si", "Ge", "Ge", "Ge", "Ge", "V", "Ge", "Ge", "Si", "Si", "Si", "Si", "V", "V", "V", "V", "V", "V", "V", "V", "V", "V", "V", "V", "B", "B", "B", "B", "B", "B", "B", "B", "B", "B", "B", "B", "V", "V", "V", "V", "V", "V", "V", "V", "V", "V", "V", "V", "B", "B", "B", "B", "B", "B", "B", "B", "B", "B", "B", "B", "V", "V", "V", "V", "V", "V", "V", "V", "V", "V", "V", "V", "B", "B", "B", "B", "B", "B", "B", "B", "B", "B", "B", "B", "V", "V", "V", "V", "V", "V"], "cartesian_positions_angstrom": [[-1.74, 7.628, -13.735], [0.882, 6.316, -13.725], [-1.081, 2.4, -13.713], [-3.696, 3.708, -13.71], [-6.307, 5.016, -13.709], [-4.354, 8.933, -13.701], [1.856, 8.244, -12.918], [-0.771, 9.56, -12.934], [-2.731, 5.633, -12.886], [-0.126, 4.33, -12.889], [-5.349, 6.944, -12.888], [-3.382, 10.87, -12.87], [0.122, 8.056, -12.593], [-1.852, 4.14, -12.535], [-4.447, 5.437, -12.522], [-2.505, 9.368, -12.543], [0.752, 2.829, -12.53], [2.729, 6.745, -12.513], [-2.843, 2.105, -11.794], [-0.885, 6.095, -11.785], [-3.494, 7.346, -11.742], [-5.421, 3.444, -11.778], [1.691, 4.753, -11.735], [-0.255, 0.837, -11.702], [-5.842, 5.952, -11.008], [-1.227, 8.586, -11.041], [1.334, 7.322, -10.982], [-0.638, 3.377, -10.93], [-3.156, 4.681, -10.877], [-3.847, 9.891, -10.863], [-2.16, 6.629, -9.642], [-4.847, 7.738, -9.628], [-1.617, 1.536, -9.573], [-6.79, 4.088, -9.627], [0.138, 5.324, -9.602], [-4.019, 2.633, -9.63], [2.304, 6.088, -9.089], [-2.21, 9.581, -9.053], [-1.987, 3.888, -8.271], [2.032, 7.909, -7.592], [-2.03, 7.808, -7.497], [-5.856, 7.136, -7.419], [-5.891, 4.61, -7.387], [0.02, 7.844, -6.26], [-3.805, 3.949, -6.365], [-3.961, 7.805, -6.149], [0.018, 0.037, -6.173], [-0.117, 3.894, -6.393], [-3.921, 1.96, -4.852], [-3.921, 5.881, -4.852], [-3.921, 9.802, -4.852], [0.0, 1.96, -4.852], [0.0, 5.881, -4.852], [1.96, 5.881, -3.465], [-1.96, 1.96, -3.465], [-1.96, 5.881, -3.465], [-1.96, 9.802, -3.465], [-5.881, 5.881, -3.465], [1.96, 7.841, -2.079], [-1.96, 3.921, -2.079], [-1.96, 7.841, -2.079], [-5.881, 3.921, -2.079], [1.96, 3.921, -2.079], [-3.921, 7.841, -0.693], [0.0, 0.0, -0.693], [0.0, 3.921, -0.693], [0.0, 7.841, -0.693], [-3.921, 3.921, -0.693], [-3.921, 9.802, 0.693], [0.0, 1.96, 0.693], [0.0, 5.881, 0.693], [-3.921, 1.96, 0.693], [-3.921, 5.881, 0.693], [-1.96, 5.881, 2.079], [-1.96, 9.802, 2.079], [-5.881, 5.881, 2.079], [1.96, 5.881, 2.079], [-1.96, 1.96, 2.079], [-1.96, 7.841, 3.465], [-5.881, 3.921, 3.465], [1.96, 3.921, 3.465], [1.96, 7.841, 3.465], [-1.96, 3.921, 3.465], [0.0, 3.921, 4.852], [0.0, 7.841, 4.852], [-3.921, 3.921, 4.852], [-3.921, 7.841, 4.852], [0.0, 0.0, 4.852], [-0.085, 5.851, 6.186], [-3.934, 1.954, 6.248], [-3.977, 5.923, 6.279], [-3.816, 9.785, 6.246], [-0.035, 1.975, 6.294], [1.951, 5.224, 7.222], [-5.929, 6.74, 7.56], [-2.014, 5.798, 7.672], [-2.029, 1.935, 7.703], [-1.855, 9.854, 7.786], [-5.583, 4.343, 8.926], [-1.322, 7.616, 9.088], [-2.35, 3.871, 9.132], [2.078, 6.142, 9.356], [0.09, 2.165, 9.371], [1.598, 8.692, 9.904], [-5.524, 7.313, 10.019], [-0.175, 4.643, 10.097], [-3.218, 6.325, 10.152], [-3.696, 11.273, 10.138], [-1.164, 9.979, 10.212], [-3.98, 4.105, 11.221], [0.53, 6.703, 11.258], [-4.637, 9.274, 11.39], [-6.587, 5.351, 11.397], [-1.357, 2.793, 11.385], [-2.023, 8.019, 11.442], [-1.736, 5.351, 12.148], [0.248, 9.27, 12.156], [0.88, 3.959, 12.217], [2.845, 7.965, 12.237], [-2.424, 10.541, 12.233], [-4.357, 6.643, 12.271], [1.828, 5.942, 12.933], [-2.733, 3.348, 12.93], [-5.339, 4.62, 12.956], [-0.758, 7.252, 12.964], [-0.117, 2.013, 12.99], [-3.396, 8.554, 13.007], [0.111, 5.746, 13.298], [-4.456, 3.141, 13.297], [-1.851, 1.844, 13.338], [-5.128, 8.373, 13.356], [-2.494, 7.056, 13.356], [-7.076, 4.438, 13.364], [1.081, 7.687, 14.125], [-3.494, 5.065, 14.134], [-0.886, 3.765, 14.14], [-4.16, 10.299, 14.149], [-6.109, 6.37, 14.155], [-1.533, 8.99, 14.152], [-5.804, 3.704, 15.002], [-3.852, 7.628, 15.018], [-0.587, 1.095, 15.01], [1.37, 5.02, 14.998], [-3.201, 2.403, 14.984], [-1.232, 6.316, 14.993], [-2.889, 9.554, 15.816], [-4.846, 5.629, 15.814], [2.336, 6.939, 15.811], [0.378, 3.02, 15.814], [-0.272, 8.247, 15.808], [-2.234, 4.327, 15.807], [-2.002, 8.053, 16.173], [-3.963, 4.132, 16.169], [-4.621, 9.361, 16.177], [-6.578, 5.438, 16.177], [0.609, 6.749, 16.166], [-1.352, 2.828, 16.17], [-3.0, 6.059, 16.982], [-1.041, 9.98, 16.979], [-5.616, 7.366, 16.983], [-3.655, 11.285, 16.982], [-0.388, 4.754, 16.98], [1.572, 8.673, 16.976], [-5.316, 4.695, 17.834], [-3.358, 8.616, 17.834], [-0.089, 2.082, 17.832], [1.87, 6.002, 17.83], [-2.704, 3.39, 17.828], [-0.744, 7.309, 17.83], [-2.395, 10.54, 18.644], [-4.354, 6.622, 18.644], [2.836, 7.926, 18.636], [0.874, 4.008, 18.641], [0.218, 9.236, 18.632], [-1.74, 5.316, 18.64], [-1.514, 9.043, 18.998], [-3.47, 5.123, 19.0], [-4.122, 10.348, 19.002], [-6.084, 6.428, 19.001], [1.104, 7.734, 18.99], [-0.856, 3.817, 18.997], [-2.509, 7.046, 19.823], [-4.474, 3.129, 19.81], [-5.124, 8.355, 19.821], [-7.074, 4.432, 19.822], [0.106, 5.74, 19.814], [-1.85, 1.82, 19.796]]}, "structure_relaxed_in_r2scan": {"lattice_angstrom": [[3.921, 7.841, 0.0], [-7.841, 3.921, 0.0], [1.491, 0.761, 34.416]], "species": ["V", "V", "V", "V", "V", "V", "B", "B", "B", "B", "B", "B", "B", "B", "B", "B", "B", "B", "V", "V", "V", "V", "V", "V", "V", "V", "V", "V", "V", "V", "Si", "Ge", "Si", "Ge", "Ge", "Ge", "Si", "Si", "Ge", "Ge", "Ge", "Ge", "Ge", "Si", "Si", "Si", "Si", "Si", "Ge", "Ge", "Ge", "Ge", "Ge", "Si", "Si", "Si", "Si", "Si", "Ge", "Ge", "Ge", "Ge", "Ge", "Si", "Si", "Si", "Si", "Si", "Ge", "Ge", "Ge", "Ge", "Ge", "Si", "Si", "Si", "Si", "Si", "Ge", "Ge", "Ge", "Ge", "Ge", "Si", "Si", "Si", "Si", "Si", "Ge", "Ge", "Ge", "Ge", "Ge", "Si", "Si", "Si", "Si", "Si", "Ge", "Ge", "Ge", "Ge", "V", "Ge", "Ge", "Si", "Si", "Si", "Si", "V", "V", "V", "V", "V", "V", "V", "V", "V", "V", "V", "V", "B", "B", "B", "B", "B", "B", "B", "B", "B", "B", "B", "B", "V", "V", "V", "V", "V", "V", "V", "V", "V", "V", "V", "V", "B", "B", "B", "B", "B", "B", "B", "B", "B", "B", "B", "B", "V", "V", "V", "V", "V", "V", "V", "V", "V", "V", "V", "V", "B", "B", "B", "B", "B", "B", "B", "B", "B", "B", "B", "B", "V", "V", "V", "V", "V", "V"], "cartesian_positions_angstrom": [[-1.764, 7.57, -13.762], [0.865, 6.261, -13.756], [-1.1, 2.346, -13.727], [-3.716, 3.652, -13.731], [-6.328, 4.964, -13.732], [-4.371, 8.875, -13.738], [1.844, 8.192, -12.963], [-0.791, 9.498, -12.966], [-2.754, 5.571, -12.908], [-0.153, 4.274, -12.916], [-5.368, 6.884, -12.925], [-3.401, 10.813, -12.92], [0.106, 8.006, -12.622], [-1.869, 4.085, -12.54], [-4.464, 5.386, -12.553], [-2.531, 9.316, -12.584], [0.733, 2.788, -12.559], [2.729, 6.701, -12.567], [-2.855, 2.038, -11.818], [-0.91, 6.046, -11.819], [-3.517, 7.299, -11.778], [-5.454, 3.388, -11.839], [1.686, 4.71, -11.822], [-0.251, 0.798, -11.767], [-5.853, 5.912, -11.03], [-1.267, 8.525, -11.063], [1.351, 7.253, -11.037], [-0.629, 3.358, -10.909], [-3.195, 4.622, -10.882], [-3.871, 9.861, -10.892], [-2.205, 6.55, -9.669], [-4.944, 7.771, -9.672], [-1.636, 1.475, -9.642], [-6.755, 4.042, -9.667], [0.204, 5.337, -9.666], [-4.069, 2.595, -9.687], [2.35, 6.212, -9.078], [-2.268, 9.473, -9.082], [-1.966, 3.893, -8.203], [2.038, 7.96, -7.543], [-2.022, 7.751, -7.507], [-5.849, 7.156, -7.432], [-5.891, 4.617, -7.423], [0.013, 7.845, -6.247], [-3.82, 3.94, -6.372], [-3.954, 7.804, -6.15], [0.041, 0.042, -6.159], [-0.092, 3.899, -6.385], [-3.921, 1.96, -4.852], [-3.921, 5.881, -4.852], [-3.921, 9.802, -4.852], [0.0, 1.96, -4.852], [0.0, 5.881, -4.852], [1.96, 5.881, -3.465], [-1.96, 1.96, -3.465], [-1.96, 5.881, -3.465], [-1.96, 9.802, -3.465], [-5.881, 5.881, -3.465], [1.96, 7.841, -2.079], [-1.96, 3.921, -2.079], [-1.96, 7.841, -2.079], [-5.881, 3.921, -2.079], [1.96, 3.921, -2.079], [-3.921, 7.841, -0.693], [0.0, 0.0, -0.693], [0.0, 3.921, -0.693], [0.0, 7.841, -0.693], [-3.921, 3.921, -0.693], [-3.921, 9.802, 0.693], [0.0, 1.96, 0.693], [0.0, 5.881, 0.693], [-3.921, 1.96, 0.693], [-3.921, 5.881, 0.693], [-1.96, 5.881, 2.079], [-1.96, 9.802, 2.079], [-5.881, 5.881, 2.079], [1.96, 5.881, 2.079], [-1.96, 1.96, 2.079], [-1.96, 7.841, 3.465], [-5.881, 3.921, 3.465], [1.96, 3.921, 3.465], [1.96, 7.841, 3.465], [-1.96, 3.921, 3.465], [0.0, 3.921, 4.852], [0.0, 7.841, 4.852], [-3.921, 3.921, 4.852], [-3.921, 7.841, 4.852], [0.0, 0.0, 4.852], [-0.072, 5.853, 6.168], [-3.928, 1.947, 6.249], [-3.948, 5.912, 6.262], [-3.824, 9.794, 6.242], [-0.006, 1.988, 6.312], [1.952, 5.198, 7.196], [-5.86, 6.718, 7.548], [-1.979, 5.775, 7.648], [-2.021, 1.944, 7.695], [-1.874, 9.863, 7.77], [-5.58, 4.305, 8.985], [-1.479, 7.647, 9.061], [-2.357, 3.873, 9.122], [1.916, 5.976, 9.376], [-0.048, 1.945, 9.432], [1.559, 8.663, 9.963], [-5.628, 7.258, 10.036], [-0.256, 4.677, 10.146], [-3.244, 6.32, 10.205], [-3.76, 11.218, 10.159], [-1.13, 9.974, 10.228], [-3.985, 4.122, 11.217], [0.52, 6.715, 11.282], [-4.685, 9.289, 11.392], [-6.632, 5.35, 11.415], [-1.392, 2.817, 11.384], [-2.045, 8.042, 11.435], [-1.752, 5.385, 12.184], [0.228, 9.283, 12.202], [0.858, 3.997, 12.26], [2.82, 8.008, 12.217], [-2.44, 10.56, 12.241], [-4.4, 6.674, 12.296], [1.807, 5.975, 12.959], [-2.762, 3.375, 12.946], [-5.358, 4.641, 12.969], [-0.784, 7.28, 12.98], [-0.14, 2.039, 13.006], [-3.42, 8.576, 13.012], [0.094, 5.784, 13.324], [-4.474, 3.17, 13.317], [-1.871, 1.878, 13.347], [-5.145, 8.409, 13.376], [-2.52, 7.091, 13.365], [-7.1, 4.462, 13.378], [1.062, 7.722, 14.132], [-3.514, 5.101, 14.138], [-0.904, 3.795, 14.146], [-4.174, 10.329, 14.145], [-6.132, 6.399, 14.164], [-1.553, 9.019, 14.152], [-5.823, 3.733, 15.017], [-3.871, 7.662, 15.031], [-0.609, 1.124, 15.018], [1.351, 5.051, 15.012], [-3.217, 2.438, 15.003], [-1.252, 6.349, 15.009], [-2.908, 9.585, 15.819], [-4.865, 5.66, 15.822], [2.319, 6.971, 15.815], [0.359, 3.051, 15.823], [-0.29, 8.278, 15.816], [-2.252, 4.359, 15.814], [-2.022, 8.084, 16.179], [-3.981, 4.164, 16.179], [-4.639, 9.392, 16.182], [-6.598, 5.467, 16.187], [0.589, 6.78, 16.175], [-1.372, 2.858, 16.181], [-3.016, 6.094, 16.993], [-1.055, 10.012, 16.984], [-5.63, 7.402, 16.993], [-3.672, 11.321, 16.988], [-0.404, 4.79, 16.992], [1.557, 8.708, 16.988], [-5.335, 4.726, 17.84], [-3.376, 8.646, 17.837], [-0.109, 2.112, 17.837], [1.85, 6.029, 17.837], [-2.72, 3.421, 17.836], [-0.763, 7.337, 17.836], [-2.41, 10.573, 18.646], [-4.369, 6.659, 18.653], [2.82, 7.96, 18.641], [0.858, 4.043, 18.653], [0.204, 9.269, 18.64], [-1.756, 5.35, 18.655], [-1.529, 9.075, 19.003], [-3.486, 5.157, 19.012], [-4.138, 10.381, 19.006], [-6.101, 6.462, 19.011], [1.089, 7.768, 19.001], [-0.872, 3.849, 19.014], [-2.523, 7.078, 19.83], [-4.485, 3.159, 19.807], [-5.142, 8.389, 19.825], [-7.091, 4.464, 19.813], [0.088, 5.774, 19.83], [-1.864, 1.853, 19.801]]}}, {"contact_face": "(010)", "contact_strains_percent": [4.8, 2.3], "area_angstrom2": 76.9, "formula": "B64Ge40Si47V66", "electron_barrier_eV": 0.57, "hole_barrier_eV": 0.47, "interface_energy_J_per_m2": 2.03, "depth_of_the_deepest_atom_whose_bonding_differs_from_the_bulks_angstrom": 3.9, "k_mesh": [4, 4, 1], "largest_force_eV_per_angstrom": 0.094, "relaxation_settled": true, "thickest_mixed_layer_angstrom": 0.3, "contact_atoms": 130, "contact_atoms_over_3.6_angstrom_from_the_semiconductors": 82, "structure_from_the_learned_potential": {"lattice_angstrom": [[3.921, 7.841, 0.0], [-7.841, 3.921, 0.0], [-0.01, -3.394, 39.665]], "species": ["V", "V", "V", "V", "V", "V", "V", "V", "B", "B", "B", "B", "B", "B", "B", "B", "B", "B", "B", "B", "B", "B", "B", "B", "V", "V", "V", "V", "V", "V", "V", "V", "Si", "Si", "Si", "Si", "Si", "Ge", "V", "Si", "Ge", "Ge", "Ge", "Ge", "Si", "Si", "Si", "Si", "Si", "Ge", "Ge", "Ge", "Ge", "Ge", "Si", "Si", "Si", "Si", "Si", "Ge", "Ge", "Ge", "Ge", "Ge", "Si", "Si", "Si", "Si", "Si", "Ge", "Ge", "Ge", "Ge", "Ge", "Si", "Si", "Si", "Si", "Si", "Ge", "Ge", "Ge", "Ge", "Ge", "Si", "Si", "Si", "Si", "Si", "Ge", "Ge", "Ge", "Ge", "Ge", "Si", "Si", "Si", "Si", "Si", "Ge", "Ge", "Ge", "Ge", "Ge", "Si", "Si", "Si", "Si", "Si", "Ge", "Ge", "Ge", "Ge", "Ge", "V", "Si", "Si", "Si", "Si", "Si", "Si", "V", "V", "V", "V", "V", "V", "V", "V", "B", "B", "B", "B", "B", "B", "B", "B", "B", "B", "B", "B", "B", "B", "B", "B", "V", "V", "V", "V", "V", "V", "V", "V", "V", "V", "V", "V", "V", "V", "V", "V", "B", "B", "B", "B", "B", "B", "B", "B", "B", "B", "B", "B", "B", "B", "B", "B", "V", "V", "V", "V", "V", "V", "V", "V", "V", "V", "V", "V", "V", "V", "V", "V", "B", "B", "B", "B", "B", "B", "B", "B", "B", "B", "B", "B", "B", "B", "B", "B", "V", "V", "V", "V", "V", "V", "V", "V"], "cartesian_positions_angstrom": [[-3.677, 8.381, -15.774], [3.158, 7.404, -15.768], [-2.694, 5.435, -15.761], [-5.652, 4.462, -15.758], [1.196, 3.466, -15.753], [-1.737, 2.488, -15.746], [-0.744, 9.368, -15.743], [0.226, 6.412, -15.739], [-4.666, 6.411, -15.131], [2.176, 5.434, -15.124], [-2.707, 10.358, -15.108], [0.224, 1.502, -15.104], [-3.686, 3.479, -15.095], [-1.725, 7.401, -15.09], [-0.748, 4.437, -15.076], [1.206, 8.379, -15.073], [-4.181, 9.863, -14.217], [-3.193, 6.911, -14.163], [-2.219, 3.963, -14.148], [-5.159, 3.012, -14.144], [-0.263, 7.889, -14.139], [-1.258, 1.01, -14.118], [0.696, 4.931, -14.108], [-6.136, 5.918, -14.11], [-5.174, 7.879, -13.521], [1.705, 6.866, -13.466], [-2.207, 8.89, -13.449], [-4.139, 4.998, -13.45], [-1.252, 5.934, -13.432], [-0.266, 2.896, -13.421], [-7.147, 4.006, -13.428], [-3.25, 2.031, -13.385], [-4.208, 9.757, -12.165], [-3.358, 7.194, -12.077], [-5.235, 3.288, -12.056], [-0.151, 7.817, -12.012], [0.852, 4.503, -11.988], [-2.128, 3.858, -11.963], [-5.917, 5.911, -11.818], [-0.05, 1.156, -10.547], [-3.736, 5.422, -10.524], [-0.059, 9.694, -10.502], [0.081, 6.046, -10.361], [-4.001, 10.498, -9.984], [-5.971, 5.832, -9.223], [-1.888, 1.894, -9.175], [-1.957, 9.784, -8.998], [-1.908, 5.816, -9.014], [1.9, 5.997, -8.811], [-5.912, 7.788, -7.706], [-1.901, 3.837, -7.681], [-5.801, 3.949, -7.662], [-2.008, 7.804, -7.634], [1.911, 7.959, -7.52], [-0.055, 7.859, -6.208], [-3.869, 3.92, -6.26], [-3.971, 7.826, -6.26], [0.04, 0.018, -6.255], [0.016, 3.9, -6.252], [-3.921, 1.96, -4.852], [-3.921, 5.881, -4.852], [-3.921, 9.802, -4.852], [0.0, 1.96, -4.852], [0.0, 5.881, -4.852], [1.96, 5.881, -3.465], [-1.96, 1.96, -3.465], [-1.96, 5.881, -3.465], [-1.96, 9.802, -3.465], [-5.881, 5.881, -3.465], [1.96, 7.841, -2.079], [-1.96, 3.921, -2.079], [-1.96, 7.841, -2.079], [-5.881, 3.921, -2.079], [1.96, 3.921, -2.079], [-3.921, 7.841, -0.693], [0.0, 0.0, -0.693], [0.0, 3.921, -0.693], [0.0, 7.841, -0.693], [-3.921, 3.921, -0.693], [-3.921, 9.802, 0.693], [0.0, 1.96, 0.693], [0.0, 5.881, 0.693], [-3.921, 1.96, 0.693], [-3.921, 5.881, 0.693], [-1.96, 5.881, 2.079], [-1.96, 9.802, 2.079], [-5.881, 5.881, 2.079], [1.96, 5.881, 2.079], [-1.96, 1.96, 2.079], [-1.96, 7.841, 3.465], [-5.881, 3.921, 3.465], [1.96, 3.921, 3.465], [1.96, 7.841, 3.465], [-1.96, 3.921, 3.465], [0.0, 3.921, 4.852], [0.0, 7.841, 4.852], [-3.921, 3.921, 4.852], [-3.921, 7.841, 4.852], [0.0, 0.0, 4.852], [-0.075, 5.867, 6.303], [-3.879, 1.98, 6.266], [-3.842, 5.842, 6.248], [-3.914, 9.812, 6.205], [-0.088, 1.978, 6.225], [-5.903, 5.866, 7.431], [1.96, 5.913, 7.569], [-1.952, 9.828, 7.587], [-1.968, 1.919, 7.784], [-1.98, 5.776, 7.867], [-5.358, 7.826, 8.625], [-6.195, 3.974, 8.871], [1.872, 7.722, 9.144], [-1.603, 8.069, 9.177], [-1.863, 3.593, 9.497], [-2.172, 5.808, 10.377], [-3.642, 8.155, 10.444], [-4.044, 11.483, 10.567], [-4.772, 4.618, 10.6], [0.428, 6.355, 10.614], [-0.127, 9.453, 10.644], [1.546, 3.455, 10.697], [1.68, 8.352, 11.932], [-2.208, 10.35, 11.98], [-0.34, 4.448, 11.972], [-3.143, 3.492, 11.971], [2.65, 5.466, 12.002], [-1.291, 7.482, 12.009], [-7.11, 5.477, 12.038], [-4.198, 6.458, 12.068], [-2.237, 5.483, 12.649], [-5.158, 4.473, 12.686], [-1.242, 2.5, 12.691], [0.679, 6.448, 12.701], [-3.226, 8.434, 12.698], [3.654, 7.42, 12.694], [-0.263, 9.392, 12.716], [1.683, 3.528, 12.762], [-6.63, 3.988, 13.638], [2.167, 6.94, 13.635], [-2.705, 2.025, 13.642], [-0.779, 5.96, 13.647], [-3.69, 4.967, 13.651], [0.208, 3.018, 13.67], [-1.752, 8.92, 13.669], [-4.692, 7.942, 13.677], [-0.757, 1.05, 14.304], [-4.669, 3.018, 14.307], [-3.706, 9.89, 14.308], [0.218, 7.924, 14.309], [-1.741, 3.998, 14.311], [-2.725, 6.95, 14.313], [-5.666, 5.95, 14.322], [1.182, 4.99, 14.322], [-1.741, 8.906, 15.973], [-0.765, 5.962, 15.97], [2.176, 6.94, 15.968], [-4.685, 7.926, 15.978], [-3.699, 4.98, 15.97], [-2.72, 2.04, 15.97], [0.215, 3.018, 15.975], [-6.642, 4.0, 15.968], [-2.723, 6.942, 16.62], [-1.742, 4.0, 16.62], [1.196, 4.982, 16.624], [-5.662, 5.96, 16.623], [-4.681, 3.02, 16.62], [0.217, 7.921, 16.619], [-0.761, 1.058, 16.621], [-3.703, 9.883, 16.622], [-1.253, 7.433, 17.628], [-0.274, 4.492, 17.63], [2.667, 5.474, 17.63], [-4.193, 6.451, 17.629], [-3.212, 3.51, 17.628], [1.688, 8.411, 17.627], [0.708, 1.549, 17.63], [-2.233, 10.374, 17.628], [-2.232, 5.473, 18.28], [-1.252, 2.531, 18.281], [1.688, 3.512, 18.281], [-5.172, 4.492, 18.28], [-0.271, 9.393, 18.28], [0.708, 6.454, 18.282], [3.648, 7.433, 18.281], [-3.212, 8.413, 18.28], [-1.25, 7.432, 19.94], [-0.271, 4.492, 19.942], [2.668, 5.473, 19.941], [-4.192, 6.453, 19.94], [-3.21, 3.512, 19.94], [1.69, 8.412, 19.942], [0.708, 1.551, 19.942], [-2.232, 10.373, 19.94], [-2.23, 5.472, 20.591], [-1.25, 2.53, 20.594], [1.687, 3.513, 20.592], [-5.172, 4.492, 20.589], [-0.27, 9.391, 20.591], [0.709, 6.451, 20.595], [3.649, 7.432, 20.593], [-3.212, 8.413, 20.59], [-0.761, 5.963, 21.603], [0.218, 3.022, 21.603], [-4.684, 7.923, 21.595], [-3.702, 4.983, 21.595], [-2.721, 2.041, 21.598], [2.178, 6.942, 21.602], [-6.644, 4.001, 21.601], [-1.742, 8.903, 21.598], [-1.739, 4.004, 22.252], [-0.763, 1.059, 22.255], [-5.664, 5.962, 22.246], [-4.682, 3.023, 22.243], [0.22, 7.924, 22.252], [1.198, 4.982, 22.256], [-3.703, 9.883, 22.251], [-2.718, 6.946, 22.246]]}, "structure_relaxed_in_r2scan": {"lattice_angstrom": [[3.921, 7.841, 0.0], [-7.841, 3.921, 0.0], [0.003, -3.363, 39.62]], "species": ["V", "V", "V", "V", "V", "V", "V", "V", "B", "B", "B", "B", "B", "B", "B", "B", "B", "B", "B", "B", "B", "B", "B", "B", "V", "V", "V", "V", "V", "V", "V", "V", "Si", "Si", "Si", "Si", "Si", "Ge", "V", "Si", "Ge", "Ge", "Ge", "Ge", "Si", "Si", "Si", "Si", "Si", "Ge", "Ge", "Ge", "Ge", "Ge", "Si", "Si", "Si", "Si", "Si", "Ge", "Ge", "Ge", "Ge", "Ge", "Si", "Si", "Si", "Si", "Si", "Ge", "Ge", "Ge", "Ge", "Ge", "Si", "Si", "Si", "Si", "Si", "Ge", "Ge", "Ge", "Ge", "Ge", "Si", "Si", "Si", "Si", "Si", "Ge", "Ge", "Ge", "Ge", "Ge", "Si", "Si", "Si", "Si", "Si", "Ge", "Ge", "Ge", "Ge", "Ge", "Si", "Si", "Si", "Si", "Si", "Ge", "Ge", "Ge", "Ge", "Ge", "V", "Si", "Si", "Si", "Si", "Si", "Si", "V", "V", "V", "V", "V", "V", "V", "V", "B", "B", "B", "B", "B", "B", "B", "B", "B", "B", "B", "B", "B", "B", "B", "B", "V", "V", "V", "V", "V", "V", "V", "V", "V", "V", "V", "V", "V", "V", "V", "V", "B", "B", "B", "B", "B", "B", "B", "B", "B", "B", "B", "B", "B", "B", "B", "B", "V", "V", "V", "V", "V", "V", "V", "V", "V", "V", "V", "V", "V", "V", "V", "V", "B", "B", "B", "B", "B", "B", "B", "B", "B", "B", "B", "B", "B", "B", "B", "B", "V", "V", "V", "V", "V", "V", "V", "V"], "cartesian_positions_angstrom": [[-3.669, 8.326, -15.761], [3.166, 7.349, -15.739], [-2.683, 5.378, -15.744], [-5.651, 4.408, -15.739], [1.212, 3.408, -15.736], [-1.723, 2.43, -15.724], [-0.736, 9.302, -15.728], [0.236, 6.364, -15.716], [-4.654, 6.352, -15.114], [2.181, 5.381, -15.095], [-2.7, 10.297, -15.083], [0.227, 1.444, -15.076], [-3.683, 3.422, -15.069], [-1.716, 7.345, -15.066], [-0.74, 4.392, -15.045], [1.219, 8.327, -15.036], [-4.167, 9.8, -14.198], [-3.185, 6.858, -14.163], [-2.213, 3.908, -14.144], [-5.155, 2.948, -14.132], [-0.255, 7.838, -14.108], [-1.249, 0.956, -14.088], [0.709, 4.874, -14.093], [-6.13, 5.861, -14.105], [-5.169, 7.809, -13.487], [1.712, 6.8, -13.422], [-2.201, 8.829, -13.412], [-4.149, 4.96, -13.429], [-1.247, 5.879, -13.391], [-0.254, 2.827, -13.392], [-7.156, 3.932, -13.407], [-3.252, 1.982, -13.332], [-4.185, 9.678, -12.147], [-3.314, 7.087, -12.077], [-5.249, 3.237, -12.054], [-0.181, 7.821, -12.004], [0.865, 4.44, -11.959], [-2.115, 3.843, -11.958], [-5.828, 5.967, -11.82], [-0.022, 1.207, -10.541], [-3.787, 5.386, -10.448], [-0.046, 9.706, -10.49], [0.085, 6.017, -10.373], [-4.001, 10.539, -10.007], [-5.989, 5.849, -9.166], [-1.871, 1.913, -9.161], [-1.964, 9.797, -8.992], [-1.908, 5.825, -9.011], [1.908, 6.015, -8.819], [-5.909, 7.809, -7.695], [-1.897, 3.85, -7.671], [-5.811, 3.949, -7.643], [-2.005, 7.815, -7.635], [1.919, 7.97, -7.515], [-0.052, 7.861, -6.209], [-3.867, 3.921, -6.252], [-3.961, 7.827, -6.256], [0.034, 0.013, -6.24], [0.02, 3.908, -6.243], [-3.921, 1.96, -4.852], [-3.921, 5.881, -4.852], [-3.921, 9.802, -4.852], [0.0, 1.96, -4.852], [0.0, 5.881, -4.852], [1.96, 5.881, -3.465], [-1.96, 1.96, -3.465], [-1.96, 5.881, -3.465], [-1.96, 9.802, -3.465], [-5.881, 5.881, -3.465], [1.96, 7.841, -2.079], [-1.96, 3.921, -2.079], [-1.96, 7.841, -2.079], [-5.881, 3.921, -2.079], [1.96, 3.921, -2.079], [-3.921, 7.841, -0.693], [0.0, 0.0, -0.693], [0.0, 3.921, -0.693], [0.0, 7.841, -0.693], [-3.921, 3.921, -0.693], [-3.921, 9.802, 0.693], [0.0, 1.96, 0.693], [0.0, 5.881, 0.693], [-3.921, 1.96, 0.693], [-3.921, 5.881, 0.693], [-1.96, 5.881, 2.079], [-1.96, 9.802, 2.079], [-5.881, 5.881, 2.079], [1.96, 5.881, 2.079], [-1.96, 1.96, 2.079], [-1.96, 7.841, 3.465], [-5.881, 3.921, 3.465], [1.96, 3.921, 3.465], [1.96, 7.841, 3.465], [-1.96, 3.921, 3.465], [0.0, 3.921, 4.852], [0.0, 7.841, 4.852], [-3.921, 3.921, 4.852], [-3.921, 7.841, 4.852], [0.0, 0.0, 4.852], [-0.09, 5.872, 6.295], [-3.9, 1.998, 6.276], [-3.85, 5.838, 6.243], [-3.936, 9.814, 6.211], [-0.096, 1.979, 6.212], [-5.92, 5.878, 7.418], [1.933, 5.926, 7.569], [-1.98, 9.855, 7.605], [-1.965, 1.986, 7.766], [-1.991, 5.729, 7.846], [-5.356, 7.832, 8.602], [-6.222, 4.018, 8.913], [1.825, 7.775, 9.132], [-1.557, 8.115, 9.206], [-1.837, 3.583, 9.598], [-2.21, 5.893, 10.337], [-3.661, 8.148, 10.362], [-4.111, 11.326, 10.581], [-4.699, 4.613, 10.566], [0.451, 6.319, 10.609], [-0.108, 9.435, 10.644], [1.546, 3.469, 10.679], [1.704, 8.303, 11.896], [-2.172, 10.331, 11.951], [-0.322, 4.413, 11.953], [-3.106, 3.468, 11.955], [2.678, 5.43, 11.972], [-1.262, 7.43, 12.006], [-7.076, 5.437, 11.988], [-4.149, 6.439, 12.035], [-2.217, 5.457, 12.66], [-5.134, 4.446, 12.662], [-1.203, 2.472, 12.67], [0.704, 6.408, 12.7], [-3.189, 8.416, 12.694], [3.67, 7.388, 12.676], [-0.228, 9.36, 12.71], [1.707, 3.503, 12.749], [-6.605, 3.956, 13.612], [2.189, 6.904, 13.621], [-2.669, 1.989, 13.616], [-0.752, 5.927, 13.64], [-3.671, 4.944, 13.64], [0.234, 2.985, 13.64], [-1.732, 8.905, 13.655], [-4.659, 7.922, 13.658], [-0.729, 1.015, 14.284], [-4.643, 2.985, 14.292], [-3.684, 9.868, 14.297], [0.236, 7.893, 14.301], [-1.716, 3.961, 14.298], [-2.696, 6.92, 14.309], [-5.642, 5.919, 14.298], [1.208, 4.951, 14.313], [-1.716, 8.881, 15.954], [-0.748, 5.934, 15.954], [2.197, 6.911, 15.944], [-4.661, 7.903, 15.96], [-3.679, 4.957, 15.951], [-2.696, 2.017, 15.946], [0.237, 2.995, 15.955], [-6.621, 3.975, 15.943], [-2.702, 6.918, 16.611], [-1.721, 3.973, 16.609], [1.217, 4.955, 16.615], [-5.641, 5.936, 16.607], [-4.659, 2.996, 16.604], [0.238, 7.895, 16.608], [-0.74, 1.033, 16.604], [-3.683, 9.858, 16.607], [-1.232, 7.408, 17.61], [-0.254, 4.465, 17.612], [2.687, 5.448, 17.611], [-4.173, 6.428, 17.608], [-3.19, 3.484, 17.606], [1.71, 8.385, 17.607], [0.73, 1.523, 17.608], [-2.211, 10.351, 17.606], [-2.211, 5.447, 18.27], [-1.232, 2.505, 18.269], [1.705, 3.484, 18.271], [-5.151, 4.467, 18.265], [-0.25, 9.371, 18.267], [0.727, 6.426, 18.271], [3.668, 7.405, 18.269], [-3.193, 8.391, 18.27], [-1.232, 7.408, 19.915], [-0.252, 4.468, 19.915], [2.688, 5.45, 19.918], [-4.172, 6.431, 19.913], [-3.191, 3.486, 19.912], [1.712, 8.387, 19.914], [0.727, 1.527, 19.916], [-2.213, 10.35, 19.912], [-2.211, 5.448, 20.572], [-1.231, 2.507, 20.577], [1.706, 3.49, 20.578], [-5.154, 4.47, 20.569], [-0.25, 9.367, 20.571], [0.728, 6.428, 20.578], [3.668, 7.409, 20.574], [-3.194, 8.39, 20.573], [-0.742, 5.939, 21.578], [0.238, 2.998, 21.583], [-4.664, 7.9, 21.573], [-3.683, 4.958, 21.566], [-2.701, 2.018, 21.571], [2.199, 6.92, 21.58], [-6.623, 3.976, 21.574], [-1.722, 8.881, 21.573], [-1.72, 3.982, 22.233], [-0.745, 1.036, 22.238], [-5.647, 5.937, 22.227], [-4.664, 3.0, 22.216], [0.238, 7.899, 22.233], [1.211, 4.96, 22.24], [-3.686, 9.859, 22.234], [-2.7, 6.919, 22.227]]}}], "notes_on_the_results": {"notes": ["the search could add or remove atoms at the chemical potentials given, as if from a reservoir, and the interface energy includes what that gained; had the two crystals been their only source, with pure elements left over, the same cells would give 2.58 J/m², or less if those elements reacted in turn"]}, "run_times": ["structure search with the learned potential PET-MAD, 8 runs (114 to 269 atoms): 705 to 1,771 s each on 16 vCPUs (AMD EPYC, Intel Xeon).", "r²SCAN relaxation in our DFT code, 4 runs (167 to 250 atoms): 223 to 517 s each on 16 vCPUs (AMD EPYC).", "r²SCAN single point in our DFT code (167 atoms): 697 s on 16 vCPUs (AMD EPYC).", "r²SCAN single point in our DFT code, 2 runs (217 to 250 atoms): 121 to 199 s each on 60 vCPUs (AMD EPYC).", "r²SCAN single point in our DFT code (187 atoms): 342 s on 16 vCPUs (Intel Xeon)."]}